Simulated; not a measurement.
{"material": "amorphous Sb₂₂Ge₂₁As₁₉Se₃₈", "nominal_atomic_percent": {"As": 19.0, "Ge": 21.0, "Sb": 22.0, "Se": 38.0}, "how_its_cells_were_made": "A learned potential (a NEP) cooled 6 melts of about 100 atoms (starting temperature 1200 K) at 0.7 K/ps, under 0.3 GPa, and another, PET-MAD, annealed them. VASP, in r²SCAN+rVV10 without spin, then relaxed each glass's atoms and volume at 0 K. The melts were cooled under a load, which was chosen to bring six trial glasses near their measured densities. So fast a quench leaves more disorder than a real glass has, and the composition may really crystallise or unmix.", "cell": "Number 4 of 6. One cell's values scatter about the glass's.", "atoms_in_the_cell": {"As": 19, "Ge": 21, "Sb": 23, "Se": 39}, "structure": {"method": "A learned potential's quench, last relaxed in r²SCAN+rVV10 by our DFT code.", "cubic_cell_side_angstrom": 14.364, "positions_angstrom": {"As": [[2.68, 14.04, 11.36], [8.54, 1.09, 10.23], [4.3, 4.87, 9.87], [6.89, 4.6, 2.47], [12.2, 1.24, 11.02], [1.03, 10.85, 11.54], [7.89, 5.76, 0.5], [10.11, 12.54, 6.39], [10.45, 1.42, 8.67], [13.97, 5.08, 5.76], [10.02, 1.28, 12.21], [8.44, 12.98, 9.86], [4.76, 7.85, 4.07], [2.39, 8.3, 3.65], [10.17, 3.74, 12.16], [11.89, 5.55, 0.68], [12.63, 3.37, 12.27], [13.41, 7.43, 5.67], [3.29, 1.8, 12.4]], "Ge": [[4.93, 6.13, 2.31], [10.22, 10.92, 13.84], [8.88, 10.36, 6.59], [2.43, 5.11, 12.4], [5.66, 12.29, 5.04], [6.29, 13.58, 2.98], [12.13, 12.71, 4.79], [8.61, 12.13, 12.21], [6.82, 9.11, 9.62], [10.62, 13.26, 8.72], [9.85, 4.27, 0.18], [14.03, 1.38, 5.74], [12.86, 6.49, 12.81], [4.49, 6.49, 6.05], [11.05, 6.99, 2.45], [1.28, 8.43, 5.89], [11.94, 4.12, 7.11], [12.26, 0.02, 2.98], [4.95, 10.8, 11.85], [8.36, 14.22, 5.93], [2.73, 3.18, 6.68]], "Sb": [[6.87, 11.86, 0.95], [12.75, 10.26, 7.66], [2.13, 14.28, 8.71], [10.91, 7.11, 9.51], [1.7, 12.22, 13.78], [5.18, 6.17, 12.19], [13.91, 4.79, 2.24], [8.77, 8.08, 1.6], [8.31, 7.13, 4.34], [13.3, 1.98, 0.16], [1.98, 8.65, 12.74], [0.96, 4.73, 8.01], [13.88, 14.29, 12.64], [5.32, 2.76, 1.1], [5.07, 13.13, 10.52], [10.86, 0.5, 0.7], [3.01, 10.8, 2.94], [3.05, 4.25, 2.28], [5.26, 2.57, 10.76], [0.28, 11.31, 1.96], [6.8, 5.14, 8.91], [13.59, 7.65, 2.98], [12.84, 10.21, 12.03]], "Se": [[9.2, 1.91, 6.65], [1.53, 5.45, 0.49], [4.6, 0.86, 2.93], [9.15, 10.02, 8.95], [8.37, 0.18, 3.61], [10.26, 5.42, 4.11], [4.04, 10.98, 14.04], [6.81, 10.17, 5.39], [6.44, 3.93, 12.78], [3.62, 12.17, 8.58], [1.87, 1.74, 4.96], [2.62, 7.09, 7.45], [12.56, 10.58, 4.14], [12.37, 12.32, 13.75], [5.01, 7.67, 0.59], [12.69, 12.29, 9.45], [4.68, 4.15, 5.62], [3.95, 1.68, 8.14], [13.9, 13.44, 6.22], [3.97, 8.93, 10.78], [0.22, 13.91, 2.37], [6.28, 13.67, 6.86], [9.47, 2.48, 1.67], [7.59, 6.92, 10.66], [1.15, 6.71, 11.16], [9.4, 11.87, 1.55], [10.08, 8.54, 5.69], [7.04, 13.61, 13.36], [10.64, 7.35, 12.08], [0.96, 10.45, 7.15], [13.72, 2.38, 7.9], [7.24, 10.02, 12.15], [3.32, 11.92, 5.26], [12.36, 2.08, 4.22], [1.45, 3.06, 11.5], [6.43, 7.13, 7.3], [13.64, 8.6, 13.99], [12.34, 4.95, 9.46], [13.22, 8.41, 9.42]]}}, "density": {"method": "The volume that VASP's r²SCAN+rVV10 gave after the learned potential's quench.", "known_error": "It was about 4% under the measured density in 32 chalcogenide glasses and films.", "g_per_cm3": 4.95}, "thermal_conductivity": {"method": "Calculated by the harmonic theory of Allen and Feldman, in r²SCAN+rVV10 without spin, by our plane-wave PAW DFT code. That relaxed the cell's atoms again at its volume, to 0.003 eV/Å, and found its force constants by perturbation theory, at 300 eV and Γ. They were interpolated to 4×4×4 wavevectors, with the long-ranged forces of the Born charges. A mode's diffusivity sums its couplings to the others by the heat flux, and we gave that sum's delta function a Gaussian's standard deviation of 0.38 meV, which is four spacings of the lower half of the modes. The modes have Bose–Einstein statistics, and the structure is frozen at every temperature. Anharmonicity, the long free paths of sound waves, any electrons' heat and a film's interfaces are left out.", "known_error": "It usually reads low, and it failed its check on changes. For about 35 chalcogenide glasses and films at room temperature, it gave a median of about 0.75 of the measured value, and 0.6 to 1.15 for eight in ten. Most bulk selenides read about 0.7, as did Ge₂Sb₂Te₅, the best-measured film, while one laboratory's films and two Te-rich glasses mostly read high. It followed the changes among bulk Ge–Ga–Se glasses, but among like tellurides it did worse than assuming none. Other temperatures are unchecked, and many such glasses soften or crystallise below 600 K.", "at_300_k_w_per_m_k": 0.162, "along_x_y_and_z_at_300_k_w_per_m_k": [0.161, 0.162, 0.163], "by_temperature_w_per_m_k": {"100 K": 0.148, "150 K": 0.156, "200 K": 0.159, "250 K": 0.161, "300 K": 0.162, "400 K": 0.163, "500 K": 0.163, "600 K": 0.164}}, "dielectric_response": {"method": "Perturbation theory in r²SCAN+rVV10 by our DFT code, on one shifted k-point, with the ions' part from the harmonic modes at Γ. One soft mode can dominate that part in a cell.", "known_error": "These weren't checked against measurements, and defect levels in a quenched cell's gap can inflate them. In 99 chalcogenide cells the electronic constant was a median 6% above that of a method in VASP, and the static one 9%. In this cell, the program warned that the k-points may be too few for this response.", "electronic_dielectric_constant": 12.7, "static_dielectric_constant": 22.5, "mean_born_charges_e": {"As": -0.46, "Ge": 2.1, "Sb": 1.89, "Se": -2.02}}, "run_times": ["r²SCAN+rVV10 relaxation, perturbation theory with a field and Allen–Feldman sums in our DFT code (102 atoms): 1,195 s on 16 vCPUs (AMD EPYC)."]}